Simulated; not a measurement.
{"formula": "NaBiSnS3", "space_group": "P2_1/m", "property": "refractive index and optical absorption", "method": {"name": "r²SCAN+rVV10 by independent particles, moved to HSE06's gap, without excitons, local fields, phonons or spin–orbit coupling", "program": "dft", "known_error": "In our tests on 54 crystals with direct gaps over 1.2 eV, it missed the refractive index measured below the gap by 3% on average, while Abbe numbers were about a quarter too high, and absorption near the edge was often only half the measured."}, "notes": ["Local fields would lower the index and the absorption most for light polarised perpendicular to its layers. In our tests on four layered semiconductors, that index less the one within the layers was 0.2 to 0.6 too high, so a large birefringence may be half the real one, and a small one many times too small or of the wrong sign. If p, d or f levels of Bi form a band edge, spin–orbit coupling mixes them, which can shrink the spread between polarisations.", "The onsets share the error of HSE06's gap. In our tests on 56 compounds of Tl, Pb or Bi, HSE06 without spin–orbit coupling missed the measured gap by 0.5 eV on average, and was usually too wide.", "Coordinates of k are in the reciprocal axes of the conventional cell.", "The remaining notes are on the crystal's structure and ground state.", "Without spin–orbit coupling, the gap in r²SCAN+rVV10 of a compound of Pb, Bi or Po can be far wider than the real one, as it is in PbTe and Bi₂Te₃.", "With spin–orbit coupling a gap in r²SCAN+rVV10 is usually too narrow, so it needn't be nearer the real one than the gap without."], "caution": "Some of these results are doubtful; see the notes after them.", "structure": {"cell": {"a": 6.852, "b": 3.938, "c": 11.501, "beta": 104.08}, "sites": [["Na", "2e", 0.0636, 0.25, 0.1662], ["Bi", "2e", 0.5544, 0.25, 0.15], ["Sn", "2e", 0.3168, 0.25, 0.5465], ["S", "2e", 0.2309, 0.25, 0.9476], ["S", "2e", 0.6275, 0.25, 0.7402], ["S", "2e", 0.8591, 0.25, 0.367]], "relaxed_in": "r²SCAN+rVV10", "starting_structure": "a calculated one from the Alexandria database"}, "values": {"refractive_index_at_long_wavelengths": 2.97, "electronic_permittivity": 8.83, "refractive_index_at_589_nm": 3.53, "refractive_index_at_589_nm_by_polarisation": {"at 45° from a": 3.44, "along b": 3.47, "at 31° from c": 3.68}, "birefringence_at_long_wavelengths": 0.075, "birefringence_at_589_nm": 0.243, "abbe_number": null, "onset_of_direct_absorption_at_1_per_μm_eV": 2.07, "onset_above_band_gap_eV": 0.2, "onset_of_direct_absorption_at_10_per_μm_eV": 2.61, "direct_absorption_at_589_nm_per_μm": 1.4, "efficiency_of_an_ideal_solar_cell_0.5_μm_thick_by_direct_absorption_percent": 18.8}, "ground_state": {"method": "r²SCAN+rVV10", "program": "dft", "energy_above_hull_meV_per_atom": 55, "magnetic_order": "none"}, "notes_on_the_results": {"notes": ["Every transition is moved up by 0.31 eV, which makes the least direct gap 2.02 eV, as in HSE06. The band gap in HSE06 is 1.86 eV, and without phonons nothing is absorbed between the two.", "The transition across r²SCAN+rVV10's least direct gap, at a point near k = (0.2, 0, 0.17), is allowed: its Kane energy 2|p|²/m is 1.04 eV, as a mean over polarisations.", "Some polarisation reaches 1 per μm at 2.02 eV, and at 2.38 eV all of them do, a spread of 0.36 eV. The first polarisation lies at 23° from a and the last along b, 90° apart.", "Up to 9 eV, the mean ε₂, smoothed by 0.1 eV, has a peak of 17 at 4.1 eV.", "Light of 589 nm lies above the direct gap, so the index there is the real part of a complex one, which we haven't tested and which can change fast with the wavelength. The mean index rises by 0.4002 from 656 to 486 nm, for an Abbe number of 6.3, which doesn't count, since the crystal absorbs at or near those wavelengths.", "Sunlight (AM1.5G) offers 17.9 mA/cm² above the band gap of 1.86 eV, of which a film 500 nm thick on a mirror, with no reflection at its front, absorbs 13.1 by direct transitions. With only the radiative loss of a perfect absorber with that gap, a film's efficiency would be 18.8%.", "Spin–orbit coupling, which is left out, narrows the least direct gap by 0.46 eV, and may move the onsets by as much. The absorption at 589 nm could then be much stronger. A solar cell's efficiency could be far from this one."]}, "run_times": {"this_property": ["HSE06 single point with band energies (12 atoms, 32 k-points, bands at 6 k-points): 12 s on 16 vCPUs (AMD EPYC).", "r²SCAN+rVV10 single point with independent-particle optics (12 atoms, 60 k-points, 30-point k-mesh for the optics, 112 bands, k·p interpolation between the k-points): 59 s on 4 vCPUs (Intel Xeon).", "r²SCAN+rVV10 single point with independent-particle optics (12 atoms, 60 k-points, 1 k-point for the optics, 22 empty bands): 36 s on 4 vCPUs (Intel Xeon).", "Together these used 9.5 vCPU-minutes."]}}